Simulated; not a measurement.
{"formula": "LuTa3O9", "space_group": "Pnma", "property": "relaxed structure and formation energy", "method": {"name": "r²SCAN", "program": "dft", "known_error": "On oxides and halides in our tests, it missed measured formation enthalpies by 0.07 eV per atom and volumes by 1% on average. Its competing phases and elements may have used any of our builds. Put on one zero, their energies agreed within 0.13 meV per atom in nine of ten, but about one magnetic run in fifty ended in another state."}, "notes": ["A learned potential took the relaxation's first steps, and DFT finished it. No distortion of lower symmetry was looked for, except any that an order of spins or orbitals brings, so the crystal may be unstable against one.", "The values with spin–orbit coupling rest on a further run, with no atom moved. All the others leave it out.", "The hull is built from a list of measured and predicted phases of these elements, in the same method. Most of those were relaxed by a learned potential and then loosely by DFT, which in a few left the potential's cell as it was.", "In our tests the cohesive energies of 22 transition metals missed by 0.4 eV per atom on average, and a compound carries its elements' errors in proportion.", "A label such as Ta1 counts that element's sites, in the structure's order.", "The formation energy is relative to hcp Lu (ferromagnetic in r²SCAN, unlike the real metal; the moments lower that metal by about 25 meV per Lu atom), bcc Ta and O₂ molecules.", "The relaxed crystal is itself among the listed phases, one from the Materials Project.", "In a wide-gap oxide of Ti, V, Nb, Ta, Mo or W, the gap in r²SCAN is typically 0 to 15% below the measured edge of absorption, by our tests."], "values": {"formation_energy_eV_per_atom": -3.27, "energy_above_hull_meV_per_atom": 21, "cohesive_energy_eV_per_atom": 7.41, "band_gap_eV": 3.23, "gap_is_direct": true, "least_direct_gap_eV": 3.23, "density_g_per_cm3": 9.61, "volume_Å3_per_atom": 11.46, "magnetic_order": "none", "formation_energy_with_spin_orbit_eV_per_atom": -3.264, "band_gap_with_spin_orbit_eV": 3.2, "least_direct_gap_with_spin_orbit_eV": 3.2, "dimensions_of_bonding": 3, "is_polar": false, "nearest_neighbours_Å": {"Ta–O": 1.92, "Lu–O": 2.31}, "neighbours": {"Lu": "9 O at 2.31 to 2.53 Å", "Ta1": "6 O (2 at 1.96, 2 at 1.98 and 2 at 2.00 Å) [TaO₆ octahedron, angles 80 to 100°]", "Ta2": "7 O at 1.92 to 2.22 Å", "O1, O2 and O3": "2 Ta at 1.92 to 1.98 Å (140 to 164° apart) and 1 Lu at 2.31 to 2.53 Å", "O4": "3 Ta (1 at 2.00, 1 at 2.05 and 1 at 2.13 Å)", "O5": "2 Ta at 1.95 and 2.06 Å (112° apart) and 1 Lu at 2.31 Å", "O6": "2 Ta at 1.96 and 2.22 Å and 2 Lu at 2.33 and 2.48 Å"}, "shortest_distances_of_other_pairs_Å": {"Ta–Ta": 3.27, "Lu–Ta": 3.33, "Lu–Lu": 3.94}, "lowest_mixture_of_other_formulas": [{"formula": "Ta2O5", "space_group": "C2/c", "share_of_atoms": 0.538, "formation_energy_eV_per_atom": -3.09, "structure_is_by_analogy": true}, {"formula": "LuTaO4", "space_group": "P2/c", "share_of_atoms": 0.462, "formation_energy_eV_per_atom": -3.525, "structure_is_from": "the Materials Project"}], "energy_above_that_mixture_meV_per_atom": 21}, "structure": {"cell": {"a": 6.365, "b": 7.535, "c": 12.423}, "sites": [["Lu", "4c", 0.0594, 0.25, 0.4651], ["Ta", "4a", 0, 0, 0], ["Ta", "8d", 0.1948, 0.0027, 0.7116], ["O", "4c", 0.1469, 0.25, 0.663], ["O", "4c", 0.3023, 0.25, 0.1903], ["O", "4c", 0.4226, 0.25, 0.4702], ["O", "8d", 0.0075, 0.0505, 0.8423], ["O", "8d", 0.1136, 0.0426, 0.3315], ["O", "8d", 0.2016, 0.534, 0.5344]], "relaxed_in": "r²SCAN", "before_relaxation": {"source": "a calculated one from the Materials Project", "space_group": "Pnma", "cell": {"a": 6.436, "b": 7.621, "c": 12.611}, "sites": [["Lu", "4c", 0.055, 0.25, 0.4588], ["Ta", "4a", 0, 0, 0], ["Ta", "8d", 0.2053, 0.0027, 0.7126], ["O", "4c", 0.1652, 0.25, 0.6697], ["O", "4c", 0.2938, 0.25, 0.1967], ["O", "4c", 0.4125, 0.25, 0.475], ["O", "8d", 0.016, 0.0424, 0.8429], ["O", "8d", 0.1024, 0.0393, 0.3331], ["O", "8d", 0.2046, 0.5411, 0.536]]}}, "notes_on_the_results": {"notes": ["Through its 9 O, Lu shares faces with 2 Ta, edges with 2 Lu and 4 Ta, and corners with 4 Ta. Through its 6 O, Ta1 shares edges with 2 Lu and 2 Ta, and corners with 2 Lu and 4 Ta (Ta–O–Ta 139 to 144°). Through its 7 O, Ta2 shares a face with 1 Lu, edges with 1 Lu and 3 Ta, and corners with 1 Lu and 3 Ta.", "Another structure of this formula, one from the Materials Project in space group P2_1/m, lies 16 meV per atom below the crystal. That structure has a formation energy of −3.286 eV per atom and 12.1 Å³ per atom, and is listed with 26 atoms in its primitive cell. On its own mesh of k-points, that structure's gap is 4.0 eV in r²SCAN.", "No moments survive from a start with parallel spins.", "The band gap is direct, at Γ."]}, "run_times": {"relaxation_and_ground_state": ["The learned potential PET-MAD, first guess at the structure, which DFT may not use (52 atoms): 20 s on 4 vCPUs (AMD EPYC).", "r²SCAN single point, 2 runs (52 atoms): 11 s (18 k-points, spin-polarised) and 25 s (90 k-points) on 16 vCPUs (AMD EPYC).", "r²SCAN single point (52 atoms, 12 k-points): 20 s on 4 vCPUs (AMD EPYC).", "r²SCAN relaxation (52 atoms, 18 k-points, 6 steps): 17 s on 16 vCPUs (AMD EPYC).", "r²SCAN single point with band energies, 2 runs (52 atoms, 18 k-points): 16 s (bands at 4 k-points) and 20 s (bands at 48 k-points) on 16 vCPUs (AMD EPYC).", "r²SCAN+SOC single point with band energies (52 atoms, 12 k-points, bands at 12 k-points): 45 s on 16 vCPUs (AMD EPYC).", "Together these used 38 vCPU-minutes."]}}